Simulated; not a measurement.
{"formula": "Ta3N5", "space_group": "Cmcm", "property": "relaxed structure and ground state", "method": {"name": "OFR2", "program": "VASP 6.6.1", "in_general": "The crystal is relaxed with density functional theory in VASP, a plane-wave PAW code, using OFR2, a meta-GGA functional that takes the density's Laplacian in place of the orbitals' kinetic energy, with spin. DFT starts from a learned potential's guess (PET-MAD or PET-OMat) where that lies near the starting structure, and from the starting structure too where the guess goes far. A few collinear magnetic orders are tried wherever a moment survives, and the relaxation keeps the starting symmetry unless such an order lowers it. All this is at 0 K, for perfectly ordered crystals, without zero-point energy, spin–orbit coupling, a Hubbard U or long-range dispersion forces. VASP gives the energies, forces and stresses, and our own optimiser moves the atoms and the cell, with the stress corrected for the finite cutoff. In our tests 14 of 17 magnets with up to four atoms gave a result, for 4 to 38 core-hours each, and most larger ones hadn't after three hours on 16 CPUs. Its stress missed its energy's slope by enough to move the volumes of elemental H, Mn and Fe by 4 to 5%, and its forces on Zr were noisy by up to 0.08 eV/Å. Two elements that it doesn't take here converged in it to energies that seem too low by over 0.1 eV per atom, and a compound could do the same.", "caveats": ["In our tests this functional took one or more elements, which it isn't run on, to energies that seem too low by over 0.1 eV per atom. A compound could do the same."]}, "structure": {"cell": {"a": 3.88, "b": 10.247, "c": 10.265}, "sites": [["Ta", "4c", 0, 0.1983, 0.25], ["Ta", "8f", 0, 0.1335, 0.5596], ["N", "4c", 0, 0.7641, 0.25], ["N", "8f", 0, 0.0471, 0.1198], ["N", "8f", 0, 0.3085, 0.0735]], "relaxed_in": "OFR2", "starting_structure": "a measured one from the Crystallography Open Database", "before_relaxation": {"space_group": "Cmcm", "cell": {"a": 3.886, "b": 10.212, "c": 10.262}, "sites": [["Ta", "4c", 0, 0.1971, 0.25], ["Ta", "8f", 0, 0.1346, 0.5591], ["N", "4c", 0, 0.7632, 0.25], ["N", "8f", 0, 0.047, 0.1195], ["N", "8f", 0, 0.3086, 0.0738]]}}, "values": {"volume_Å3_per_atom": 12.76, "density_g_per_cm3": 9.97, "formation_energy_eV_per_atom": -1.203, "band_gap_eV": 1.26, "least_direct_gap_eV": 1.51, "magnetic_order": "none"}, "measured": ["Measured at 16 K: a = 3.886 Å, b = 10.212 Å and c = 10.262 Å (Acta Crystallographica C 47, 2291, 1991; COD 1005006). The relaxed volume is 0.2% larger. In the measured cell, the relaxed fractional coordinates put every atom within 0.02 Å of its measured place."], "notes_on_the_results": {"notes": ["Relaxed Ta₃N₅: space group Cmcm, 16 atoms in the primitive cell, 12.76 Å³ per atom, 9.97 g/cm³", "Neighbours: Ta1 has 6 N (4 at 2.05 and 2 at 2.13 Å) and 6 Ta at 3.25 Å. Ta2 has 6 N at 1.95 to 2.25 Å and 6 Ta (1 at 3.00, 3 at 3.25 and 2 at 3.31 Å). N1 has 4 Ta (2 at 2.05 and 2 at 2.22 Å). N2 has 3 Ta (1 at 1.95, 1 at 2.04 and 1 at 2.05 Å). N3 has 4 Ta (2 at 2.03, 1 at 2.13 and 1 at 2.25 Å).", "Formation energy: −1.203 eV per atom, from bcc Ta (space group Im-3m) and N₂ molecules.", "Magnetism: no moments survive from a start with parallel spins.", "Band gap (OFR2): 1.26 eV, indirect, from a point near k = (0.29, 0, 0) to the zone-boundary point k = (0, 1, 0). The least direct gap is 1.51 eV, at a point near k = (0, 0.5, 0). Here k is in the reciprocal axes of the conventional cell."]}, "run_times": {"this_calculation": ["VASP, OFR2 single point (16 atoms, 24 k-points, spin-polarised, light settings): 6.2 min on 4 vCPUs (AMD EPYC).", "VASP, OFR2 single point (16 atoms, 96 k-points): 4.3 min on 16 vCPUs (AMD EPYC).", "The learned potential PET-OMat, finite-difference Hessian to precondition DFT's relaxation (16 atoms): 5 s on 4 vCPUs (AMD EPYC).", "VASP, OFR2 relaxation (16 atoms, 24 k-points, 4 steps): 7.2 min on 16 vCPUs (AMD EPYC).", "VASP, OFR2 single point with band energies (16 atoms, 48 k-points, bands at 117 k-points): 3.9 min on 16 vCPUs (AMD EPYC).", "Together these used 4.5 vCPU-hours."]}}